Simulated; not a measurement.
{"formula": "Ca3Al4Si2", "space_group": "C2/m", "property": "optical response and colour of a metal", "method": {"name": "r²SCAN", "program": "dft", "known_error": "In our tests on 21 metals, its reflectance near 633 nm missed the measured one by 4 percentage points in the median, but by 19 to 28 in copper, TiN and AuAl₂, and in an earlier test by 38 in VN."}, "notes": ["The spectrum is that of independent particles, without local fields or spin–orbit coupling. The free electrons' damping isn't calculated, but taken as 0.1 eV. The transitions between bands are smeared by 0.1 eV, and their lifetimes, which would smooth peaks and dips, are left out.", "A reflectance is a flat surface's at normal incidence, and the colour is that of its mirror reflection in daylight. They and ε are means over polarisations. The film is free-standing and has that mean ε, and the sunlight is AM1.5G. The sphere is far smaller than the wavelength, and a value for a range is a mean over photon energy.", "The lowest plasmon is taken as the first energy at which ε₁ rises through zero with an ε₂ under 2, or under 5 if that zero is sharp. The strongest peak of energy loss can lie far higher. Over 8 eV ε₁ often grazes zero, so the plasmon can be many eV wide, and another zero could have counted. Its energy hasn't been tested against measurement."], "caution": "The crystal's structure or ground state is in some doubt; see the notes after the results.", "structure": {"cell": {"a": 11.571, "b": 4.256, "c": 8.617, "beta": 98.83}, "sites": [["Ca", "2a", 0, 0, 0], ["Ca", "4i", 0.3296, 0, 0.3388], ["Al", "4i", 0.0459, 0, 0.3766], ["Al", "4i", 0.2685, 0, 0.9327], ["Si", "4i", 0.3854, 0, 0.7194]], "relaxed_in": "r²SCAN", "starting_structure": "a calculated one from the Alexandria database"}, "values": {"unscreened_plasma_energy_of_free_electrons_eV": 3.06, "least_unscreened_plasma_energy_over_polarisations_eV": 2.76, "polarisation_of_plasmon_and_onset": "in the direction in which the crystal conducts best", "lowest_plasmon_eV": 13.25, "interband_onset_eV": null, "reflectance_percent": {"450 nm": 43, "550 nm": 46, "633 nm": 45, "650 nm": 45}, "permittivity_at_633_nm": {"ε1": 11, "ε2": 17}, "interband_ε2": {"0.5 eV": 17, "0.75 eV": 13, "1 eV": 14, "1.25 eV": 9.6, "1.5 eV": 10, "2 eV": 17, "3 eV": 16, "5 eV": 6.1}, "colour_CIELAB": {"L*": 73, "a*": 0, "b*": 2, "C*": 2}, "sunlight_absorbed_by_an_opaque_piece_percent": 55, "daylight_through_a_10_nm_film_percent": 26, "width_of_hyperbolic_range_eV": 0.0, "absorption_of_a_small_sphere_in_water_um2_per_um3": {"400 to 700 nm": 12, "700 to 1350 nm": 6.3}, "mean_interband_ε2_from_800_to_2500_nm": 12}, "ground_state": {"method": "r²SCAN", "program": "dft", "energy_above_hull_meV_per_atom": 41, "magnetic_order": "none"}, "notes_on_the_results": {"notes": ["The free electrons' plasma energy is 3.06 eV (3.3 along b, 3.0 at 22° from c and 2.8 at 31° from a). The plasmon is given for light polarised in the direction in which the crystal conducts best. That polarisation's ε₁ first rises through zero at 0.93 eV, but with an ε₂ of 12 that is too damped to count as a plasmon. The lowest zero that is sharp, or has little loss, is the plasmon at 13.25 eV.", "Up to 8 eV, the mean ε₂ of the transitions between bands has local peaks of 18 at 2.2 eV and 18 at 3.4 eV. For light polarised in the direction in which the crystal conducts best, the ε₂ of the transitions between bands is already over 1 at 0.3 eV, the lowest energy that is looked at, so no onset is given. A clear window, in which it stays under 1 just above the plasmon, is looked for only where the plasmon lies under 5 eV.", "At 633 nm, depending on the polarisation, the reflectance runs from 41 to 51%, a contrast of 10 points.", "Between 0.5 and 5 eV, a small sphere of it in water absorbs with its most prominent peak at 1.20 eV, where its cross-section for each volume is 7.3 μm² per μm³ and ε is 1.4 + 12i for the polarisation that absorbs most. By 5 eV that cross-section has risen further, to 78. The sphere's plasmon needs ε₁ near −3.5 and a small ε₂.", "From 3.32 eV to 4.31 eV, ε₁ is negative for one polarisation and positive for another, and that is the widest of several such stretches. But to count as hyperbolic it has to be larger in size than ε₂ in both, and no such range is 0.05 eV wide. Within that stretch it comes nearest at 3.49 eV, where ε is −6.2 + 21i at 31° from c and 2.8 + 10i at 39° from a.", "The remaining notes are on the crystal's structure and ground state.", "Another structure of this formula, one from Alexandria in space group P-62m, lies 19 meV per atom below the crystal."]}, "run_times": {"this_property": ["r²SCAN single point with independent-particle optics (9 atoms, 300 k-points, 101 bands, k·p interpolation between the k-points): 2.9 min on 4 vCPUs (Intel Xeon)."]}}